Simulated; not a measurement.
{"formula": "Ni3(BO3)2", "space_group": "Pnnm", "property": "relaxed structure and ground state", "method": {"name": "LDA", "program": "dft", "in_general": "The crystal is relaxed with density functional theory in a plane-wave PAW code, using LDA, the local density approximation, with spin. DFT starts from a learned potential's guess (PET-MAD or PET-OMat) where that lies near the starting structure, and from the starting structure too where the guess goes far. A few collinear magnetic orders are tried wherever a moment survives, and the relaxation keeps the starting symmetry unless such an order lowers it. All this is at 0 K, for perfectly ordered crystals, without zero-point energy, spin–orbit coupling, a Hubbard U or long-range dispersion forces.", "caveats": ["Its PAW files were made for PBE, and in tests two programs' LDA formation energies typically differed by 0.01 eV per atom, and by 0.02 in oxides."]}, "values": {"volume_Å3_per_atom": 8.51, "density_g_per_cm3": 5.21, "formation_energy_eV_per_atom": -1.608, "band_gap_eV": 0.6, "least_direct_gap_eV": 0.64, "magnetic_order": "antiferromagnetic", "net_spin_moment_μB_per_formula_unit": 0.0, "largest_atomic_spin_moment_μB": 1.44}, "structure": {"cell": {"a": 4.361, "b": 5.289, "c": 8.116}, "sites": [["Ni", "2a", 0, 0, 0], ["Ni", "4f", 0, 0.5, 0.1835], ["B", "4g", 0.4587, 0.2541, 0], ["O", "4g", 0.2399, 0.6747, 0], ["O", "8h", 0.2035, 0.7004, 0.357]], "relaxed_in": "LDA", "starting_structure": "a measured one from the Crystallography Open Database", "before_relaxation": {"space_group": "Pnnm", "cell": {"a": 4.459, "b": 5.396, "c": 8.297}, "sites": [["Ni", "2a", 0, 0, 0], ["Ni", "4f", 0, 0.5, 0.1843], ["B", "4g", 0.4561, 0.2551, 0], ["O", "4g", 0.2489, 0.6757, 0], ["O", "8h", 0.2012, 0.7011, 0.3601]]}}, "measured": ["Measured at an unlisted temperature: a = 4.459 Å, b = 5.396 Å and c = 8.297 Å (Zeitschrift für Kristallographie 166, 129, 1984; COD 9011451). The relaxed volume is 6.2% smaller. In the measured cell, the relaxed fractional coordinates put every atom within 0.04 Å of its measured place."], "notes_on_the_results": {"notes": ["Relaxed Ni₃(BO₃)₂: space group Pnnm, 22 atoms in the primitive cell, 8.51 Å³ per atom, 5.21 g/cm³", "Neighbours: Ni1 has 6 O (2 at 2.01 and 4 at 2.04 Å) [NiO₆ octahedron, angles 70 to 110°]. Ni2 has 6 O (2 at 1.97, 2 at 2.04 and 2 at 2.07 Å) [NiO₆ octahedron, angles 82 to 104°]. B has 3 O (1 at 1.37 and 2 at 1.39 Å). O1 has 1 B at 1.37 Å and 3 Ni (1 at 2.01 and 2 at 2.04 Å). O2 has 1 B at 1.39 Å and 3 Ni (1 at 1.97, 1 at 2.04 and 1 at 2.07 Å). The shortest Ni–Ni distance is 2.98 Å.", "Formation energy: −1.608 eV per atom, from ferromagnetic fcc Ni (space group Fm-3m), α-rhombohedral B (space group R-3m) and O₂ molecules.", "Magnetism: antiferromagnetic, with no net moment. Spins are parallel out to 3.03 Å, and opposed in half of the Ni1–Ni2 pairs at 3.37 Å and in half of the Ni2–Ni2 pairs at 3.59 Å. The moments within atomic spheres, whose radii are about 0.4 of each atom's shortest bond and so grow with it, are Ni1 ±1.42; Ni2 ±1.44; O1 ±0.11; O2 ±0.14 and ±0.06 μB.", "This is the lowest state found from 26 collinear starts. On the structure relaxed from parallel spins, rougher runs with fewer k-points give the states these energies in meV per Ni, by the share of pairs that are opposed: this order (none of Ni2–Ni2 at 3.00 Å, half of Ni1–Ni2 at 3.37 Å and all of Ni2–Ni2 at 5.13 Å), −35; all of Ni2–Ni2 at 3.00 Å, half of Ni1–Ni2 at 3.37 Å, all of Ni2–Ni2 at 5.13 Å, none of Ni1–Ni1 at 5.29 Å and none at 5.32 Å, −30; all of Ni2–Ni2 at 3.00 Å, half of Ni1–Ni2 at 3.37 Å, all of Ni2–Ni2 at 5.13 Å, none of Ni1–Ni1 at 5.29 Å and all at 5.32 Å, −30; parallel, 0. With each relaxed and with the full k-points, this state lies 37 meV per Ni below parallel spins. The list leaves out further states, from −23 up. In the list, the state at 0 is a metal.", "This order strains the crystal by up to 0.3% and shifts atoms by up to 0.01 Å, which is averaged out in the structure above.", "Band gap (LDA): 0.60 eV, indirect. The least direct gap is 0.64 eV. That is in the zone of the magnetic cell, which is twice as large as the crystal's primitive cell and folds its bands."]}, "run_times": {"this_calculation": ["LDA single point, 21 runs (22 atoms): from 13 s (48 k-points, spin-polarised) to 2.2 min (108 k-points, spin-polarised, light settings) on 4 vCPUs, summing to 22 min.", "LDA single point, 14 runs (spin-polarised): from 8 s (44 atoms, 63 k-points, light settings) to 72 s (44 atoms, 60 k-points, light settings) on 16 vCPUs, summing to 6.3 min.", "LDA relaxation, 3 runs (spin-polarised): from 75 s (22 atoms, 108 k-points, 6 steps) to 3.5 min (44 atoms, 48 k-points, 9 steps) on 16 vCPUs (Intel Xeon), summing to 6.5 min.", "LDA single point with band energies, 3 runs (44 atoms, 120 k-points, spin-polarised): from 31 s (bands at 26 k-points) to 61 s (bands at 115 k-points) on 16 vCPUs (AMD EPYC), summing to 2.2 min.", "Together these used 5.5 vCPU-hours."]}}